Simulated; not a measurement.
{"formula": "MgZr", "space_group": "Pmmn", "property": "Bader charges", "method": {"name": "r²SCAN, with Bader's analysis of the density", "program": "our DFT code", "known_error": "In our tests on over 100 crystals, our DFT code's and VASP's mean charges of an element differed by 0.01 e in the median, and by about 0.3 e at most, in perchlorates, where our DFT code's match a calculation with all the electrons."}, "notes": ["Sites are numbered by element in the order of the structure's list, and are given only where an element's atoms differ by 0.05 e or more.", "A Bader charge is not an oxidation state: in a salt it's usually smaller, and in an alloy it also counts how the atoms share the space.", "Our own script averages the atoms' charges, and gives any maximum of the density on a bond between two like atoms of a non-metal or metalloid to those atoms.", "Electrons between the atoms, as in an electride, count as an atom's unless the density has a maximum there."], "caution": "The crystal's structure or ground state is in some doubt; see the notes after the results.", "structure": {"origin_choice": 2, "cell": {"a": 3.139, "b": 5.197, "c": 11.286}, "sites": [["Mg", "2a", 0.25, 0.25, 0.0496], ["Mg", "2b", 0.25, 0.75, 0.2011], ["Zr", "2a", 0.25, 0.25, 0.5462], ["Zr", "2b", 0.25, 0.75, 0.6959]], "relaxed_in": "r²SCAN", "starting_structure": "a calculated one from the Open Quantum Materials Database"}, "values": {"mean_charges_e": {"Mg": 0.71, "Zr": -0.71}, "charges_of_unlike_sites_e": {"Mg1": 0.27, "Mg2": 1.15, "Zr1": -0.17, "Zr2": -1.25}, "mean_basin_volumes_Å3": {"Mg": 15.2, "Zr": 30.9}}, "ground_state": {"method": "r²SCAN", "program": "our DFT code", "energy_above_hull_meV_per_atom": 35, "magnetic_order": "antiferromagnetic", "kind_of_order_is_decided_in_this_method": false}, "notes_on_the_results": {"notes": ["The remaining notes are on the crystal's structure and ground state.", "The crystal lies 35 meV per atom above another structure of this formula, one from OQMD in space group P4/nmm.", "The magnetic order is undecided, since the lowest states are too close to rank with confidence. DFT often gives a metal weak moments that the real one lacks, so this one's may not be real."]}, "run_times": {"this_property": ["Our DFT code, r²SCAN single point with Bader charges (8 atoms, 462 k-points, spin-polarised): 54 s on 16 vCPUs (AMD EPYC)."]}}